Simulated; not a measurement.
{"property": "capture of carriers at a defect's level", "host": "germanium", "formula": "Ge", "space_group": "Fd-3m", "defect": "Ta on a site of Ge", "symbol": "Ta_Ge", "level": "(0/-1)", "series": ["Capture at the levels of Ta_Ge in germanium", "Capture at the (0/-1) level of Ta_Ge in germanium, alone and with a neighbouring defect", "Capture at the (0/-1) level of defects on a site of Ge in germanium", "Capture at the (0/-1) level of Ta on a group-IV site, in several hosts"], "method": "Every value is calculated by DFT, and not measured, in our plane-wave PAW DFT code. Each is under its method's name: the screened hybrid HSE06; DD-r²SCAN, which is r²SCAN with a share of 1/ε∞ = 0.065 of unscreened exact exchange; the middle-range hybrid HISS; or plain r²SCAN, whose gap is too narrow. The cell has 216 sites, on the measured lattice (at 298 K, doi:10.1107/S0021889875010965), with a shifted 2×2×2 k-mesh and smooth cutoffs centred on 360 eV (HSE06 and HISS) and 390 eV (DD-r²SCAN and r²SCAN). The defect's runs and the band edges take large frozen cores for Ge. Each charge's start came from a search of many sites, shapes and spins in r²SCAN and HSE06. HSE06 relaxed those starts. To find two states that a downhill path joins, one charge's structure is then given the other charge and relaxed. Each method relaxed both states at those spins, and followed each along the line through the minima, with closed shells kept unpolarised. Lower electronic states were searched for at both minima's structures, and not at the other points. The points take a looser SCF tolerance than the default, which moved a test's energy by under 0.2 meV. Where the carrier leaves its orbital on the defect, the difference of the two curves is extended as a straight line. Levels have Kumagai and Oba's correction (Phys. Rev. B 89, 195205), and count from that method's own band edges. Cross-sections follow Alkauskas, Yan and Van de Walle (Phys. Rev. B 90, 075202), on each method's anharmonic curves. All take HSE06's electron–phonon coupling with the bands within 26 meV of the edge, uncorrected for the cell's charge, and a point charge's Sommerfeld factor at HSE06's harmonic mean mass. That analysis is by our own code. There is no spin–orbit coupling, dispersion term, vibrational entropy or narrowing of the gap by vibrations.", "lab_check": {"result": "This kind missed most of the marks that were set before it was compared with measurements. Only its levels passed. The figures are HSE06's, mostly for Si, Ge and GaN, and no gate oxide or silicon nitride was checked.", "levels": "Passed in HSE06 and DD-r²SCAN, and missed in the other two. 55 of 57 were found, and missed by 0.13 eV on average (10% of the gap), and by up to 0.67. DD-r²SCAN's missed by 0.13, HISS's by 0.18 and r²SCAN's by 0.28. Differences within a host missed by 0.14 eV, which is 90% of their mean size, though those over 0.2 eV had the right sign in 93% of pairs. The only three in oxides (Ga₂O₃ and ZnO) were all about 0.4 eV too shallow (34 to 71% of their depth). HSE06's gaps of GaN and AlN are 8% too narrow, and the other hybrids' 5 to 16% too wide. Oxides' gaps may be further off.", "relaxation_energies": "Missed. 20 were too large by 0.17 eV on average (53% of the measured mean), as an offset and not a factor, and the other hybrids' were larger still. In GaN about 0.07 eV of that comes from how the measured ones are defined. Changes within a host were good to 28%, and those over 0.1 eV had the right sign in 96% of pairs. Ten phonon energies were 37% too low, largely as they leave out the ions beyond the cell.", "light": "Missed. All 16 energies were too low, by 0.45 eV on average (17%; DD-r²SCAN's missed by 12% and HISS's by 11%) and by up to 1.3 in ZnO, though changes over 0.2 eV within a host all had the right sign. Ten widths in GaN were within 11% on average, but their order was unreliable.", "cross_sections": "Missed badly. 30 of 44 got a value. The 16 that release under three times their relaxation energy were off by a median factor of 10, and by up to 10⁵. The other 14 were off by a median factor of about 6,000, and by up to 10¹⁰ or more, nearly all too low, as were all 7 at attractive centres.", "barriers": "Missed. The cross-sections' own had a value for only 11, which missed by 0.02 eV on average, or as much as their size. Of the 16 classical barriers on the curves, 8 were under 0.1 eV, and the rest were 0.12 to 2.3 eV. So a high barrier or a small cross-section here doesn't show that the real capture is slow."}, "known_error": "A random sample, of 69 levels of 25 defects, was repeated in HSE06 in a cell about twice as large, at one k-point. In gaps over 2 eV the levels moved by 0.3% of the gap on average, the relaxation energies by 1.5% of their mean and the barriers by 5% of theirs. In narrower gaps those were 1.3%, 7% and 27%, the last mostly in a few cases. Cross-sections typically moved under twofold, but at worst by over 10⁵ (in Ge). By the later, fuller set of those repeats, about one in nine distances between the minima, and one in seven Huang–Rhys factors, moved by 10% or more. Searching 26 crossings in all coordinates changed their barriers by about 20% of their mean, and lowered 5 by over 0.1 eV. In a small cell, VASP's HSE06 repeated 172 sums of the two relaxation energies to 0.3% of their mean in the wider gaps, and to 0.5% in the narrower. In one more it ended in another electronic state, and was 55% higher. A barrier that rests on an extended curve is rough. Searching 47 defects again, with three times the random moves, found a state that was over 0.1 eV lower at 5 of their 154 stable charges (3%), all in oxides.", "definitions": "Q is the mass-weighted distance along the straight line from the higher charge's minimum (x = 0) to the lower's (x = 1). A charge's relaxation energy is its energy at the other's structure above its own minimum. Its phonon energy is from the cell's curvature along Q about that minimum, and its Huang–Rhys factor counts the phonons in its relaxation. A barrier on the curves is the least classical energy at which the two states meet, with the carrier at its band's edge. Tunnelling or a crossing off the line can make a real activation energy far lower, and a repulsive centre's field adds to it. Marcus's is (released − λ)²/4λ, for the mean relaxation energy λ, where the two are within twofold. A capture is inverted if it releases more than the final charge's relaxation energy. Light's energies are vertical ones, between the level and that band's edge. They're given where they lie in the gap and both charges keep the carrier on the defect, and don't show that it glows. A width is at half height, for a Gaussian. It takes one vibration along the line for all those in the cell, and so is narrower than they would give wherever soft and stiff ones both take part. A cross-section is for direct capture by many phonons alone, into one final structure, and is the coefficient over √(3kT/m), with the density-of-states mass. It leaves out capture through excited or hydrogen-like states, other vibrations, Auger capture and light, so a real one can be far larger. The carrier is taken to be in its band, though many oxides trap holes by themselves. A host's atom between the sites, with an empty site beside it, has sometimes just swung aside by about 1 Å, with its bonds whole. A small v is a vacancy.", "band_gap_eV": {"HSE06": 0.79, "DD-r²SCAN": 0.7, "HISS": 1.06, "r²SCAN": 0.45}, "level_above_valence_band_eV": {"HSE06": 0.33, "DD-r²SCAN": 0.24, "HISS": 0.48, "r²SCAN": 0.14}, "distance_between_the_minima_u½Å": {"HSE06": 1.04, "DD-r²SCAN": 0.99, "HISS": 0.98, "r²SCAN": 1.01}, "longest_move_of_an_atom_Å": {"HSE06": 0.03, "DD-r²SCAN": 0.03, "HISS": 0.03, "r²SCAN": 0.02}, "states": [{"charge": 0, "net_spin_μB": 1, "structure_in_HSE06": "One Ta lies on a 4-fold site of Ge, with 4 Ge at 2.54 Å.", "relaxation_energy_eV": {"HSE06": 0.03, "DD-r²SCAN": 0.03, "HISS": 0.03, "r²SCAN": 0.03}, "phonon_energy_meV": {"HSE06": 16, "DD-r²SCAN": 16, "HISS": 17, "r²SCAN": 15}, "Huang_Rhys_factor": {"HSE06": 2.0, "DD-r²SCAN": 1.9, "HISS": 1.9, "r²SCAN": 1.9}}, {"charge": -1, "net_spin_μB": 2, "structure_in_HSE06": "One Ta lies on a 4-fold site of Ge, with 4 Ge at 2.52 Å.", "relaxation_energy_eV": {"HSE06": 0.03, "DD-r²SCAN": 0.03, "HISS": 0.03, "r²SCAN": 0.03}, "phonon_energy_meV": {"HSE06": 16, "DD-r²SCAN": 16, "HISS": 17, "r²SCAN": 15}, "Huang_Rhys_factor": {"HSE06": 2.0, "DD-r²SCAN": 1.9, "HISS": 2.0, "r²SCAN": 1.9}}], "electron_capture": {"reaction": "Ta_Ge(0) + e⁻ → Ta_Ge(-1)", "centre": "neutral", "energy_released_eV": {"HSE06": 0.46, "DD-r²SCAN": 0.46, "HISS": 0.58, "r²SCAN": 0.31}, "barrier_on_the_curves_eV": {"HSE06": 1.48, "DD-r²SCAN": 1.59, "HISS": 2.35, "r²SCAN": 0.71}, "Marcus's_barrier_eV": {"HSE06": 1.45, "DD-r²SCAN": 1.57, "HISS": 2.31, "r²SCAN": 0.69}, "emitted_light_eV": {"HSE06": 0.43, "DD-r²SCAN": 0.43, "HISS": 0.55, "r²SCAN": 0.28}, "its_width_at_0_K_eV": {"HSE06": 0.05, "DD-r²SCAN": 0.05, "HISS": 0.06, "r²SCAN": 0.05}, "absorbed_light_that_frees_the_carrier_eV": {"HSE06": 0.49, "DD-r²SCAN": 0.49, "HISS": 0.61, "r²SCAN": 0.34}, "doubts_on_the_cross_section": "In HSE06 the capture releases over three times its relaxation energy, where one vibration gives far too little, and other routes usually take over. The coupling is that of one of several orbitals of nearly the same energy, so the carrier's own may differ.", "direct_multiphonon_cross_section_at_300_K_cm²": {"HSE06": "under 1e-24", "DD-r²SCAN": "under 1e-24", "HISS": "under 1e-24", "r²SCAN": 6.6e-24}, "in_HSE06": {"coupling_eV_per_u½Å": 0.0009, "coupling_taken_at": "Ta_Ge(-1)", "Sommerfeld_factor_at_300_K": 1.0}}, "hole_capture": {"reaction": "Ta_Ge(-1) + h⁺ → Ta_Ge(0)", "centre": "attractive", "energy_released_eV": {"HSE06": 0.33, "DD-r²SCAN": 0.24, "HISS": 0.48, "r²SCAN": 0.14}, "barrier_rests_on_an_extended_curve_in": "HSE06, DD-r²SCAN, HISS and r²SCAN", "barrier_on_the_curves_eV": {"HSE06": 0.77, "DD-r²SCAN": 0.4, "HISS": 1.55, "r²SCAN": 0.11}, "Marcus's_barrier_eV": {"HSE06": 0.72, "DD-r²SCAN": 0.39, "HISS": 1.57, "r²SCAN": 0.11}, "emitted_light_eV": {"HSE06": 0.3, "DD-r²SCAN": 0.22, "HISS": 0.45, "r²SCAN": 0.11}, "its_width_at_0_K_eV": {"HSE06": 0.05, "DD-r²SCAN": 0.05, "HISS": 0.06, "r²SCAN": 0.05}, "absorbed_light_that_frees_the_carrier_eV": {"HSE06": 0.36, "DD-r²SCAN": 0.27, "HISS": 0.52, "r²SCAN": 0.17}, "doubts_on_the_cross_section": "In HSE06 the capture releases over three times its relaxation energy, where one vibration gives far too little, and other routes usually take over. The coupling along the line is very weak, as it is where symmetry forbids it, so other vibrations, or a band just past the edge, may carry the capture. An attractive centre often captures much faster through its hydrogen-like states.", "direct_multiphonon_cross_section_at_300_K_cm²": {"HSE06": "under 1e-24", "DD-r²SCAN": 2.7e-23, "HISS": "under 1e-24", "r²SCAN": 2.2e-20}, "in_HSE06": {"coupling_eV_per_u½Å": 0.0, "coupling_taken_at": "Ta_Ge(0)", "Sommerfeld_factor_at_300_K": 3.2}}, "agreement_between_methods": {"the_level_lies": {"in the gap's lower half": "HSE06, DD-r²SCAN, HISS and r²SCAN"}, "the_lower_barrier_on_the_curves_is": {"the hole's": "HSE06, DD-r²SCAN, HISS and r²SCAN"}, "the_electron's_capture_is": {"inverted": "HSE06, DD-r²SCAN, HISS and r²SCAN"}, "the_hole's_capture_is": {"inverted": "HSE06, DD-r²SCAN, HISS and r²SCAN"}, "range_of_λ_among_the_hybrids_as_percent_of_its_mean": 10}, "atoms_in_HSE06": {"orbital_that_takes_the_carrier": "By Löwdin's projections at x = 0.5 and one k-point, which can make like atoms differ, it has 70% on Ta1 (mostly d), and 3% on the half of the atoms that is furthest from the defect.", "bonds_and_near_distances_that_change_most_Å_from_0_to_-1": ["Ge3–Ta1 2.536 → 2.522", "Ge4–Ta1 2.536 → 2.522", "Ge2–Ta1 2.536 → 2.522", "Ge1–Ta1 2.536 → 2.522", "Ge5–Ge1 2.454 → 2.441", "Ge6–Ge3 2.454 → 2.441"], "columns": "atom | place at x = 0, in Å from the defect's middle | move to x = 1, in Å | moments at x = 0 and 1, in μB", "nearest_atoms": ["Ta1 | 0.00 0.00 0.00 | 0.00 0.00 0.00 | 0.76 1.36", "Ge1 | -1.46 1.48 -1.46 | 0.00 -0.02 0.00 | 0.03 0.06", "Ge2 | 1.46 -1.48 -1.46 | 0.00 0.02 0.00 | 0.03 0.06", "Ge3 | 1.46 1.48 1.46 | 0.00 -0.02 0.00 | 0.03 0.06", "Ge4 | -1.46 -1.48 1.46 | 0.00 0.02 0.00 | 0.03 0.06", "Ge5 | -2.84 -0.01 -2.84 | -0.01 0.02 -0.01 | 0.00 0.02", "Ge6 | 2.84 -0.01 2.84 | 0.01 0.02 0.01 | 0.00 0.02", "Ge7 | 2.84 0.01 -2.84 | 0.01 -0.02 -0.01 | 0.00 0.02"]}, "curves_in_HSE06": {"columns": "x | Q in u½Å | the cell's energy in eV above its own minimum, of Ta_Ge(0) | of Ta_Ge(-1). Brackets mark a point that the curve leaves out, as one charge's electrons are changing their state there or before it, and a dash one that wasn't obtained.", "points": ["-9.26 | -9.61 | 2.591 | 3.178", "-6.74 | -7.00 | 1.394 | 1.840", "-4.39 | -4.55 | 0.597 | 0.901", "-2.11 | -2.19 | 0.139 | 0.303", "0.00 | 0.00 | 0.000 | 0.031", "0.50 | 0.52 | 0.008 | 0.008", "1.00 | 1.04 | 0.031 | 0.000", "3.10 | 3.21 | 0.303 | 0.141", "5.33 | 5.53 | (0.816) | 0.601", "7.60 | 7.88 | – | 1.400", "9.99 | 10.36 | – | 2.599"]}, "host_crystal": {"primitive_cell_Å": ["0.0000 2.8289 -2.8289", "-2.8285 -2.8288 0.0000", "0.0000 2.8289 2.8289"], "supercell_matrix": [[3, 6, 3], [3, 0, 3], [3, 0, -3]], "nearest_image_Å": 17, "means_over_directions_in_HSE06": {"optical_permittivity": 15.36, "static_permittivity": 15.4}, "masses_of_one_band_and_valley_in_HSE06": {"electron": {"density_of_states": 0.21, "harmonic_mean": 0.12}, "hole": {"density_of_states": 0.39, "harmonic_mean": 0.077}}}, "run_times": ["HSE06 relaxation and search for lower electronic states in our DFT code, 2 runs (216 atoms): 82 to 83 s each on one H200.", "HSE06 relaxation and search for lower electronic states in our DFT code (216 atoms): 42 s on one H100.", "HSE06 in our DFT code: both charges' relaxations, the points of both curves, and the searches for lower electronic states (216 atoms): 462 s on one H200.", "HSE06 relaxation of the perfect supercell, and band edges in the primitive cell, in our DFT code (216 atoms): 15 s on one H100.", "HSE06 electron–phonon couplings with the band edges in our DFT code (216 atoms): 403 s on one H200.", "DD-r²SCAN in our DFT code: both charges' relaxations, the points of both curves, and the searches for lower electronic states (216 atoms): 730 s on one H200.", "DD-r²SCAN relaxation of the perfect supercell, and band edges in the primitive cell, in our DFT code (216 atoms): 21 s on one H200.", "HISS in our DFT code: both charges' relaxations, the points of both curves, and the searches for lower electronic states (216 atoms): 561 s on one H200.", "HISS relaxation of the perfect supercell, and band edges in the primitive cell, in our DFT code (216 atoms): 36 s on one H200.", "r²SCAN in our DFT code: both charges' relaxations, the points of both curves, and the searches for lower electronic states (216 atoms): 5,329 s on 32 vCPUs (Intel Xeon).", "r²SCAN relaxation of the perfect supercell, and band edges in the primitive cell, in our DFT code (216 atoms): 46 s on 32 vCPUs (AMD EPYC)."]}